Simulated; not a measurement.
{"formula": "Ca2FeSbO6", "space_group": "P2_1/m", "property": "relaxed structure and formation energy", "method": {"name": "r²SCAN+U (U = 2.5 eV on Fe)", "program": "dft", "known_error": "On oxides and halides with a U in our tests, it missed measured formation enthalpies by 0.03 eV per atom and volumes by 1% on average. Its competing phases and elements may have used any of our builds. Put on one zero, their energies agreed within 0.13 meV per atom in nine of ten, but about one magnetic run in fifty ended in another state."}, "notes": ["A learned potential took the relaxation's first steps, and DFT finished it. No distortion of lower symmetry was looked for, except any that an order of spins or orbitals brings, so the crystal may be unstable against one.", "The values with spin–orbit coupling rest on a further run, with no atom moved and the spins started along c. All the others leave it out.", "The hull is built from a list of measured and predicted phases of these elements, in the same method. Most of those were relaxed by a learned potential and then loosely by DFT, which in a few left the potential's cell as it was.", "The energies of the metals with a U, and of O₂, F₂ and Cl₂, each have a shift that is fitted to measured formation enthalpies.", "A label such as Ca1 counts that element's sites, in the structure's order.", "The formation energy is relative to fcc Ca, Fe's fitted energy, rhombohedral Sb and O₂'s fitted energy.", "The relaxed crystal is itself among the listed phases, one from the Materials Project.", "Its gap is called direct or indirect in the zone of the magnetic cell, which is twice as large as the crystal's primitive cell and folds its bands.", "In our tests on oxides, the gap in r²SCAN with a U missed measured ones by 0.5 eV on average, and was about as often too wide as too narrow.", "r²SCAN+U can choose the wrong magnetic order, or give one to a crystal that really has none."], "structure": {"cell": {"a": 5.437, "b": 7.712, "c": 5.592, "beta": 90}, "sites": [["Ca", "2e", 0.0167, 0.25, 0.5643], ["Ca", "2e", 0.4956, 0.25, 0.0423], ["Fe", "2a", 0, 0, 0], ["Sb", "2d", 0.5, 0, 0.5], ["O", "2e", 0.6002, 0.25, 0.4686], ["O", "2e", 0.9188, 0.25, 0.9743], ["O", "4f", 0.2087, 0.0474, 0.303], ["O", "4f", 0.3058, 0.0485, 0.7894]], "relaxed_in": "r²SCAN+U (U = 2.5 eV on Fe)", "before_relaxation": {"source": "a calculated one from the Materials Project", "space_group": "P2_1/m", "cell": {"a": 5.503, "b": 7.806, "c": 5.651, "beta": 90.18}, "sites": [["Ca", "2e", 0.0191, 0.25, 0.5647], ["Ca", "2e", 0.5009, 0.25, 0.0412], ["Fe", "2a", 0, 0, 0], ["Sb", "2d", 0.5, 0, 0.5], ["O", "2e", 0.6038, 0.25, 0.4648], ["O", "2e", 0.9179, 0.25, 0.9708], ["O", "4f", 0.2067, 0.0486, 0.3033], ["O", "4f", 0.3072, 0.0498, 0.7911]]}}, "values": {"formation_energy_eV_per_atom": -2.453, "energy_above_hull_meV_per_atom": 19, "band_gap_eV": 2.66, "gap_is_direct": true, "least_direct_gap_eV": 2.66, "density_g_per_cm3": 5.01, "volume_Å3_per_atom": 11.72, "magnetic_order": "antiferromagnetic", "kind_of_order_is_decided_in_this_method": true, "net_moment_μB_per_formula_unit": 0.0, "formation_energy_with_spin_orbit_eV_per_atom": -2.449, "band_gap_with_spin_orbit_eV": 2.66, "dimensions_of_bonding": 3, "is_polar": false, "nearest_neighbours_Å": {"Sb–O": 1.96, "Fe–O": 1.98, "Ca–O": 2.33}, "neighbours": {"Ca1": "8 O at 2.33 to 2.70 Å [1 more O at 3.22 Å]", "Ca2": "8 O at 2.33 to 2.71 Å [1 more O at 3.16 Å]", "Fe": "6 O (2 at 1.98 and 4 at 2.07 Å) [FeO₆ octahedron]", "Sb": "6 O (2 at 1.96, 2 at 1.97 and 2 at 2.01 Å) [SbO₆ octahedron]", "O1": "2 Sb at 2.01 Å (147° apart) and 2 Ca at 2.33 and 2.45 Å", "O2": "2 Fe at 1.98 Å (153° apart) and 2 Ca at 2.33 and 2.35 Å", "O3 and O4": "1 Sb at 1.96 to 1.97 Å, 1 Fe at 2.07 Å (Sb–O–Fe 150°) and 3 Ca at 2.34 to 2.71 Å"}, "shortest_distances_of_other_pairs_Å": {"Ca–Fe": 3.11, "Ca–Sb": 3.2, "Ca–Ca": 3.73, "Fe–Fe": 3.86, "Sb–Sb": 3.86, "Fe–Sb": 3.9}, "lowest_mixture_of_other_formulas": [{"formula": "Ca2Sb2O7", "space_group": "Imma", "share_of_atoms": 0.55, "formation_energy_eV_per_atom": -2.454, "structure_is_from": "the Materials Project"}, {"formula": "Ca2Fe2O5", "space_group": "Pnma", "share_of_atoms": 0.45, "formation_energy_eV_per_atom": -2.452, "structure_is_from": "the Materials Project"}], "energy_above_that_mixture_meV_per_atom": 0}, "notes_on_the_results": {"notes": ["Through its 8 O, Ca1 shares faces with 2 Fe, edges with 4 Ca and 4 Sb, and corners with 6 Ca and 2 Fe. Through its 8 O, Ca2 shares faces with 2 Sb, edges with 4 Ca and 4 Fe, and corners with 6 Ca and 2 Sb. Through its 6 O, Fe shares faces with 2 Ca, edges with 4 Ca, and corners with 2 Ca, 2 Fe (Fe–O–Fe 153°) and 4 Sb. Through its 6 O, Sb shares faces with 2 Ca, edges with 4 Ca, and corners with 2 Ca, 4 Fe and 2 Sb (Sb–O–Sb 147°).", "The crystal lies 19 meV per atom above another structure of this formula, one from the Materials Project in space group P2_1/c. That structure has a formation energy of −2.472 eV per atom and 11.7 Å³ per atom, and is listed with 20 atoms in its primitive cell. On its own mesh of k-points, that structure's gap is 2.6 eV in r²SCAN+U (a full calculation may find another magnetic order, and a gap that differs by about 1 eV). The Materials Project or the COD lists a sample in that space group.", "Occupations of the d shells' natural orbitals, out of 1 for each spin, with U = 2.5 eV on Fe: Fe, majority 1.00 × 3, 0.99, 0.98 and minority 0.28, 0.21, 0.12, 0.11, 0.08."]}, "run_times": {"relaxation_and_ground_state": ["r²SCAN+U single point, 16 runs: from 8 s (20 atoms, 24 k-points, light settings) to 53 s (40 atoms, 16 k-points, spin-polarised, light settings) on 4 vCPUs, summing to 5.9 min.", "r²SCAN+U single point, 3 runs (40 atoms, spin-polarised): from 10 s (18 k-points, light settings) to 37 s (90 k-points) on 16 vCPUs (AMD EPYC), summing to 59 s.", "r²SCAN+U single point (20 atoms, 168 k-points, spin-polarised): 3 s on one H100 GPU.", "r²SCAN+U relaxation, 2 runs (spin-polarised, 5 steps): 18 s (20 atoms, 36 k-points) and 92 s (40 atoms, 3×3×3 k-mesh) on 4 vCPUs.", "r²SCAN+U single point with band energies (40 atoms, 90 k-points, bands at 82 k-points, spin-polarised): 5 s on one H100 GPU.", "r²SCAN+U single point with band energies (40 atoms, 90 k-points, bands at 45 k-points, spin-polarised): 66 s on 16 vCPUs (AMD EPYC).", "r²SCAN+U single point with band energies (40 atoms, 16 k-points, bands at 13 k-points, spin-polarised): 3.3 min on 4 vCPUs (AMD EPYC 7R43).", "r²SCAN+U+SOC single point with band energies (40 atoms, 16 k-points, bands at 13 k-points): 20 s on one H100 GPU.", "Together these used 78 vCPU-minutes and 29 s of an H100."]}}